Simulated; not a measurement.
{"formula": "GdAgS2", "space_group": "P4_12_12", "property": "refractive index and optical absorption", "method": {"name": "r²SCAN by independent particles, moved to HSE06's gap, without excitons, local fields, phonons or spin–orbit coupling", "program": "dft", "known_error": "We have no test on magnets, and in our tests on 54 other crystals with direct gaps over 1.2 eV, it missed the refractive index measured below the gap by 3% on average."}, "notes": ["In a magnet one shift for all transitions is crude, and those within an ion's own shell, which colour many such crystals, are missing. r²SCAN misplaces the f levels of Gd, so the transitions from or to them are unreliable.", "The onsets share the error of HSE06's gap. In our tests on 80 compounds of Cu or Ag, HSE06 missed the measured gap by 0.35 eV on average, and was usually too narrow.", "Coordinates of k are in the reciprocal axes of the conventional cell.", "The remaining notes are on the crystal's structure and ground state.", "The gap in r²SCAN is typically 20 to 30% too narrow, by our tests.", "r²SCAN can choose the wrong magnetic order, or give one to a crystal that really has none."], "caution": "The crystal's structure or ground state is in some doubt; see the notes after the results.", "values": {"refractive_index_at_long_wavelengths": 2.5, "electronic_permittivity": 6.23, "refractive_index_at_589_nm": 2.67, "refractive_index_at_589_nm_by_polarisation": {"across c": 2.68, "along c": 2.63}, "birefringence_at_long_wavelengths": 0.041, "birefringence_at_589_nm": 0.049, "abbe_number": 10, "onset_of_direct_absorption_at_1_per_μm_eV": 2.83, "onset_above_band_gap_eV": 0.11, "onset_of_direct_absorption_at_10_per_μm_eV": 3.28, "direct_absorption_at_589_nm_per_μm": 0, "efficiency_of_an_ideal_solar_cell_0.5_μm_thick_by_direct_absorption_percent": 6.5}, "structure": {"cell": {"a": 7.705, "c": 12.563}, "sites": [["Ag", "8b", 0.0188, 0.2615, 0.1891], ["Gd", "8b", 0.0012, 0.2502, 0.6275], ["S", "8b", 0.0227, 0.2275, 0.8489], ["S", "8b", 0.0287, 0.2782, 0.4065]], "relaxed_in": "r²SCAN", "starting_structure": "a measured one from the Crystallography Open Database"}, "ground_state": {"method": "r²SCAN", "program": "dft", "energy_above_hull_meV_per_atom": 0, "magnetic_order": "antiferromagnetic"}, "notes_on_the_results": {"notes": ["Every transition is moved up by 0.79 eV, which makes the least direct gap 2.78 eV, as in HSE06. The band gap in HSE06 is 2.72 eV, and without phonons nothing is absorbed between the two.", "The transition across r²SCAN's least direct gap, at a point near k = (0, 0, 0.17), is weak: its Kane energy 2|p|²/m is 0.07 eV, as a mean over polarisations (0.11 across c and 0.00 along c). The first transition at that point whose mean Kane energy is 1 eV or more lies 1.63 eV higher.", "The polarisations' onsets lie close together: their spread, from where one reaches 1 per μm to where all do, is 0.05 eV.", "Up to 10 eV, the mean ε₂, smoothed by 0.1 eV, has peaks of 8.9 at 5.0 eV and 7.8 at 6.8 eV.", "Sunlight (AM1.5G) offers 3.8 mA/cm² above the band gap of 2.72 eV, of which a film 500 nm thick on a mirror, with no reflection at its front, absorbs 2.9 by direct transitions. With only the radiative loss of a perfect absorber with that gap, a film's efficiency would be 6.5%.", "The remaining notes are on the crystal's structure and ground state.", "The crystal's relaxation began in space group P2_1 with 32 atoms in the primitive cell, and ended within 0.03 Å of the higher symmetry of space group P4_12_12.", "Only estimates put some other structures of this formula higher, so one may still be lower. They rest on stored DFT results in the DFT code's r²SCAN+rVV10, shifted by a fit to the scale of the DFT code's r²SCAN. Only the shift depends on structures that a learned potential relaxed."]}, "run_times": {"this_property": ["HSE06 single point with band energies (32 atoms, 12 k-points, bands at 8 k-points, spin-polarised): 3.3 min on 32 vCPUs (Intel Xeon).", "r²SCAN single point with independent-particle optics (32 atoms, 60 k-points, 430 bands, k·p interpolation between the k-points, spin-polarised): 14 min on 16 vCPUs (Intel Xeon).", "r²SCAN single point with independent-particle optics (32 atoms, 60 k-points, 1 k-point for the optics, 150 empty bands, spin-polarised): 15 min on 16 vCPUs (Intel Xeon).", "Together these used 9.4 vCPU-hours."]}}